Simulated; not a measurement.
{"formula": "TlAg2CuF8", "space_group": "I-4", "property": "band gap", "method": {"name": "HSE06, without phonons or spin–orbit coupling, but for the values that name the coupling", "program": "dft", "known_error": "In our tests on 44 magnetic insulators of 3d metals, HSE06 missed the measured gap, mostly an edge of absorption, by 0.7 eV on average, and was usually too wide."}, "notes": ["The least direct gap is taken within one spin.", "HSE06's band edges were sought on its k-mesh, at points where the ground state's bands lie at or near their edges, and where its own levels pointed to a narrower gap. So a place that symmetry doesn't fix is usually taken from those bands, and is only rough.", "HSE06 can hold up moments and open a false gap in a compound of more than divalent copper that is really a metal.", "That is with the moments along c, and is only an estimate, since a magnet's band edges may be other states in the two methods.", "Coordinates of k are in the reciprocal axes of the conventional cell.", "The remaining notes are on the crystal's structure and ground state.", "r²SCAN can choose the wrong magnetic order, or give one to a crystal that really has none."], "structure": {"cell": {"a": 5.7, "c": 9.782}, "sites": [["Tl", "2a", 0, 0, 0], ["Ag", "2b", 0, 0, 0.5], ["Ag", "2c", 0, 0.5, 0.25], ["Cu", "2d", 0, 0.5, 0.75], ["F", "8g", 0.1113, 0.1991, 0.7985], ["F", "8g", 0.1765, 0.3333, 0.0506]], "relaxed_in": "r²SCAN", "starting_structure": "a calculated one from the Alexandria database"}, "values": {"band_gap_eV": 1.09, "gap_type": "indirect", "valence_top_at": "zone-boundary point k = (0.5, 0, 0.5)", "conduction_bottom_at": "near k = (0.5, 0.5, 0.5)", "least_direct_gap_eV": 1.16, "least_direct_gap_at": "near k = (0.5, 0.5, 0.5)", "band_gap_with_spin_orbit_eV": 1.06, "sizes_of_the_largest_moments_within_atomic_spheres_μB": {"Cu": 0.81, "Ag": 0.57}}, "ground_state": {"method": "r²SCAN", "program": "dft", "energy_above_hull_meV_per_atom": 72, "band_gap_eV": 0.24, "band_gap_with_spin_orbit_eV": 0.21, "magnetic_order": "ferromagnetic"}, "notes_on_the_results": {"notes": ["Both edges belong to the minority spin.", "HSE06's result is from a start with the d or f orbitals filled another way.", "From the usual start a spin turned over, and the run ended within 1 meV per atom of it, with no atom moved.", "The gap with spin–orbit coupling is HSE06's, less the 0.03 eV that the coupling takes from the gap in r²SCAN on this structure.", "The coupling changes the ground state's gap by at most a third, and on average narrows its direct gaps by under a third of the least one, so the bands are taken not to be inverted by it."]}, "run_times": {"this_property": ["HSE06 single point with band energies, 3 runs (12 atoms, 4×4×4 k-mesh, spin-polarised): from 30 s (bands at 2 k-points) to 70 s (bands at 14 k-points) on 16 vCPUs, summing to 2.6 min.", "PBEsol+U single point, 2 runs (12 atoms, 16 k-points, spin-polarised): 8 s each on 4 vCPUs (Intel Xeon).", "PBEsol+U search for the lowest filling of the orbitals (12 atoms, 16 k-points, spin-polarised, light settings): 12 s on 4 vCPUs (Intel Xeon).", "Together these used 44 vCPU-minutes."]}}